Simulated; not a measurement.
{"formula": "Ba3NSe", "space_group": "C2/c", "property": "band gap", "method": {"name": "HSE06, without phonons or spin–orbit coupling, but for the values that name the coupling", "program": "dft", "known_error": "In our tests on 27 semiconductors to which it gave under 1 eV, HSE06 missed the measured gap by 0.2 eV on average."}, "notes": ["The change that spin–orbit coupling makes to the gap is from HSE06 made self-consistent with it.", "Coordinates of k are in the reciprocal axes of the conventional cell."], "caution": "Some of these results are doubtful; see the notes after them.", "structure": {"cell": {"a": 15.347, "b": 12.457, "c": 7.583, "beta": 98.56}, "sites": [["Ba", "8f", 0.1318, 0.0832, 0.1263], ["Ba", "8f", 0.1447, 0.24, 0.5934], ["Ba", "8f", 0.164, 0.4466, 0.1657], ["N", "8f", 0.2374, 0.0777, 0.5253], ["Se", "4e", 0, 0.2934, 0.25], ["Se", "4e", 0, 0.9072, 0.25]], "relaxed_in": "r²SCAN+rVV10", "starting_structure": "a calculated one from the Alexandria database"}, "values": {"band_gap_eV": 0.1, "gap_type": "indirect, but nearly direct", "valence_top_at": "Γ", "conduction_bottom_at": "zone-boundary point k = (1, 0, 0)", "least_direct_gap_eV": 0.13, "least_direct_gap_at": "zone-boundary point k = (1, 0, 0)", "band_gap_with_spin_orbit_eV": 0.1, "least_direct_gap_with_spin_orbit_eV": 0.12}, "ground_state": {"method": "r²SCAN+rVV10", "program": "dft", "energy_above_hull_meV_per_atom": 110, "band_gap_eV": 0.0, "magnetic_order": "none"}, "notes_on_the_results": {"notes": ["In so narrow a gap the coupling may have inverted the bands, which this calculation doesn't check.", "The remaining notes are on the crystal's structure and ground state.", "The ground state's bands, in r²SCAN+rVV10, touch or overlap only slightly, and that functional can close a real gap."]}, "run_times": {"this_property": ["HSE06 single point with band energies, 3 runs (20 atoms, 18 k-points): from 32 s (bands at 5 k-points) to 36 s (bands at 6 k-points) on 32 vCPUs (AMD EPYC), summing to 1.7 min.", "HSE06 single point with band energies, 4 runs (20 atoms, 9 k-points): from 31 s (bands at 5 k-points) to 94 s (bands at 17 k-points) on 16 vCPUs (AMD EPYC), summing to 3.2 min.", "r²SCAN+SOC single point with band energies (20 atoms, 24 k-points, with a search for the band edges over many further k-points): 43 s on 16 vCPUs (AMD EPYC).", "HSE06+SOC single point with band energies, 3 runs (20 atoms, 18 k-points): from 8.1 min (bands at 1 k-point) to 19 min (bands at 5 k-points) on 8 vCPUs (AMD EPYC), summing to 42 min.", "r²SCAN single point (20 atoms, 18 k-points): 11 s on 4 vCPUs (AMD EPYC).", "r²SCAN single point (20 atoms, 75 k-points): 17 s on 16 vCPUs (AMD EPYC).", "r²SCAN single point with band energies, 2 runs (20 atoms, 32 k-points): 22 s (bands at 21 k-points) and 28 s (bands at 76 k-points) on 16 vCPUs.", "Together these used 7.9 vCPU-hours."]}}